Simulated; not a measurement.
{"formula": "SrMg2BiSb", "space_group": "P3m1", "property": "Mössbauer parameters", "of": {"nucleus": "121Sb"}, "method": {"name": "r²SCAN+rVV10", "program": "dft", "known_error": "In our tests its isomer shifts missed 16 measured ones by 0.5 mm/s on average, and its quadrupole couplings missed 83 measured ones of various elements, three of them Sb's, by 10% in the median."}, "notes": ["The parameters are for atoms at rest. Velocities are for the γ ray of 37.13 keV. The coupling is eQVzz, for the ground level's tabulated quadrupole moment Q of −543 mb (Stone, IAEA, INDC(NDS)-0833, 2021).", "The isomer shift is against InSb, from the density at the nucleus by a straight line that is fitted to the measured shifts of 16 sites. In our tests that line put InSb itself at +0.47 mm/s, and not at zero. How well it ranks similar crystals hasn't been tested.", "Spin–orbit coupling is left out, which can move the gradients at and beside Bi and Sb. In our tests it moved some heavy elements' by next to nothing, and Bi's in Bi₂Se₃ by over half.", "The remaining notes are on the crystal's structure and ground state.", "Without spin–orbit coupling, the gap in r²SCAN+rVV10 of a compound of Pb, Bi or Po can be far wider than the real one, as it is in PbTe and Bi₂Te₃.", "With spin–orbit coupling a gap in r²SCAN+rVV10 is usually too narrow, so it needn't be nearer the real one than the gap without."], "values": {"sites": {"Sb": {"isomer_shift_mm_per_s": 1.54, "quadrupole_coupling_mm_per_s": 0.39, "Vzz_1e21_V_per_m2": -0.89, "asymmetry": 0, "Vzz_axis": "along c (towards a neighbouring Mg)"}}}, "structure": {"cell": {"a": 4.753, "c": 7.875}, "sites": [["Sr", "1a", 0, 0, 0], ["Mg", "1b", "1/3", "2/3", 0.3668], ["Mg", "1c", "2/3", "1/3", 0.6203], ["Bi", "1b", "1/3", "2/3", 0.743], ["Sb", "1c", "2/3", "1/3", 0.2532]], "relaxed_in": "r²SCAN+rVV10", "starting_structure": "a calculated one from the Open Quantum Materials Database"}, "ground_state": {"method": "r²SCAN+rVV10", "program": "dft", "energy_above_hull_meV_per_atom": 2, "magnetic_order": "none"}, "notes_on_the_results": {"notes": ["By Löwdin's projections, Sb's valence shell holds 1.65 s and 4.65 p electrons, of which the p orbital along the axis of Vzz holds 1.56 electrons, and the two across it 1.55 each on average. These counts move charge from anions to cations, so they compare only between sites with like neighbours, and to about 0.03 electron. In our tests an imbalance of under 0.2 electron followed the gradient poorly. In a few test crystals an s electron was worth about −19 mm/s of shift, and a p electron +1."]}, "run_times": {"this_property": ["r²SCAN+rVV10 single point with electric field gradients (5 atoms, 288 k-points): 15 s on 4 vCPUs (AMD EPYC).", "r²SCAN+rVV10 single point (5 atoms, 288 k-points): 19 s on 4 vCPUs (AMD EPYC).", "Together these used 2.3 vCPU-minutes."]}}